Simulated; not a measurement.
{"title": "The residual resistivity of CoSi2 (fluorite) with Ge on sites of Si, 5.8 for each 100 of all its sites, which is 9% of its Si sites", "composition, at.%": {"Co": 33.3, "Si": 60.9, "Ge": 5.8}, "the perfect crystal": "CoSi2 (fluorite), Fm-3m (225)", "series": ["The residual resistivity of CoSi2 (fluorite) with Ge on sites of Si", "The residual resistivity of CoSi2 (fluorite) with defects, about 6 for each 100 of all the crystal's sites", "The residual resistivity of silicides with Ge on sites of Si, about 6 for each 100 of all the crystal's sites"], "method": "The Kubo–Greenwood formula, summed by our own script on the levels and velocities of plane-wave PAW DFT in VASP 6.6.1, in r²SCAN, PBEsol and LDA, all on structures that PBEsol relaxed at 400 eV on 2×2×2 k-points. Each method has one self-consistent run on each cell, on 8 other inequivalent k-points, at 400 eV, with a Gaussian smearing of 0.1 eV and the PBE PAW datasets Si, Co and Ge. These cells have no spin, since PBEsol, begun with parallel moments, had kept none over 0.15 μB by the end of its relaxation, though its iterations can lose weak ones. A periodic cell conducts perfectly by itself, so each one's conductivity, as a mean over directions, was summed with an added scattering rate η of 0.1 to 0.5 eV (a Lorentzian's half width), and fitted to 1/(ρ + aη) + cη. The result is the cells' mean ρ, and the extrapolation is our own. The atoms are at rest, so it leaves out phonons, as well as grain boundaries, surfaces, spin–orbit coupling and localisation beyond the cell.", "structures found by": "Three supercells of different shapes each had 69 Co and 138 Si sites. In each, 12 random Si atoms were replaced by Ge. Each cell was shaken and relaxed on the learned potential PET-MAD, and PBEsol then relaxed its atoms and its cell. The disorder is frozen in, and wasn't annealed. We didn't calculate whether the crystal would hold so much, or would hold it in this form, so a real film may instead have other defects, clusters or a second phase.", "our tests": "We compared about 680 of our results with about 3 defects for each 100 sites, in PBEsol, with the dilute limit by another method and program, which they needn't match exactly. In hosts with ample carriers, about 530 defects with no spin gave a median of 0.99 times that limit, with four fifths between 0.78 and 1.22 times, and all between 0.3 and 2.5. Another 70 weak scatterers, whose limit is under 5 µΩ·cm, gave 0.8 to 2.3 times, and 34 that were run with spin 0.2 to 1.9. In semimetals and other hosts with few carriers, 46 gave 0.1 to 3.3 times. That leaves out the cases that we call unresolved and ten whose guests lay in another place, and no larger amount was compared. The functionals share these errors, so their spread is no bound on them.", "lab check": "This method narrowly passed its lab check on crystals. r²SCAN (or PBEsol, for three with moments) was off by a factor of 1.32 on average, where our limit for passing is 1.35, against the measured residual resistivities of 21 crystals with 2 to 26% of vacancies or solutes. It gave 0.6 to 1.3 times the measured value, but 3.5 times for one nitride whose perfect crystal is unstable. It put in the right order all ten pairs that differ only in amount, and whose measured values differ by over 20%. None had interstitials or exchanged atoms, and none was of NiAl, TiN, Ru, Mo, Rh or Ir.", "doubts": ["The perfect crystal should give zero, but gives 0.35 µΩ·cm in r²SCAN, 0.39 µΩ·cm in PBEsol and 0.4 µΩ·cm in LDA, as the fit can take low transitions between a crystal's own bands for scattering. This value may be too high by about as much.", "Some of these results are doubtful; see the notes after them."], "the methods' range, as % of their mean": 7, "each element's rough share of the states at the Fermi level within the atoms' spheres, in r²SCAN, %": {"Co": 78, "Si": 19, "Ge": 3}, "the first cell": {"vectors, Å": [[5.323, -8.021, 8.043], [-10.638, -8.007, -2.674], [7.961, -7.99, -10.677]], "atoms, Å": [["Si", 1.31, -14.69, -9.32], ["Si", 3.97, -12.0, -6.65], ["Si", 3.97, -12.0, -9.3], ["Si", 6.62, -9.32, -6.65], ["Si", 6.64, -9.32, -9.32], ["Si", -1.35, -14.7, -9.33], ["Si", 1.32, -17.34, -6.65], ["Si", 3.98, -14.66, -3.98], ["Si", 3.97, -14.68, -6.65], ["Si", 6.63, -11.99, -3.98], ["Si", 6.63, -12.0, -6.65], ["Si", -1.34, -17.34, -6.65], ["Si", -1.34, -17.34, -9.32], ["Si", 1.32, -14.68, -6.65], ["Si", 3.98, -17.34, -3.99], ["Si", 6.64, -14.66, -1.32], ["Si", 6.64, -14.68, -3.98], ["Si", 9.29, -12.01, -1.32], ["Si", 9.3, -12.0, -3.97], ["Si", 1.32, -17.34, -3.99], ["Si", 6.65, -17.35, -1.3], ["Si", 3.97, -6.67, -6.67], ["Si", 9.31, -14.68, -1.3], ["Si", 1.33, -20.02, -4.01], ["Si", 3.98, -17.31, -1.34], ["Si", 1.35, -9.33, -6.67], ["Si", -1.34, -14.69, -6.65], ["Si", 1.33, -12.02, -3.99], ["Si", 1.33, -12.01, -6.66], ["Si", 3.98, -9.33, -4.0], ["Si", 3.98, -9.34, -6.66], ["Si", -4.0, -14.68, -6.66], ["Si", -4.0, -14.71, -9.34], ["Si", -1.34, -12.03, -6.63], ["Si", 1.32, -14.68, -4.0], ["Si", 3.99, -12.0, -1.33], ["Si", 3.99, -12.01, -3.99], ["Si", 6.64, -9.34, -1.33], ["Si", 6.64, -9.35, -3.99], ["Si", -1.34, -14.68, -3.99], ["Si", 1.33, -17.32, -1.33], ["Si", 3.98, -14.66, 1.35], ["Si", 4.0, -14.68, -1.33], ["Si", 6.64, -12.01, 1.31], ["Si", 6.65, -12.02, -1.33], ["Si", -1.34, -17.34, -1.36], ["Si", -1.34, -17.34, -4.0], ["Si", 1.33, -14.67, -1.34], ["Si", 6.66, -14.69, 1.36], ["Si", -6.64, -12.03, -6.67], ["Si", 9.28, -12.02, 1.35], ["Si", -4.01, -9.32, -6.68], ["Si", -4.0, -12.02, -6.64], ["Si", -1.34, -9.34, -3.97], ["Si", 1.32, -6.7, -4.0], ["Si", -1.34, -12.01, -3.99], ["Si", 1.34, -9.34, -1.36], ["Si", 1.33, -9.35, -4.0], ["Si", 4.0, -6.67, -1.33], ["Si", 3.98, -6.69, -3.99], ["Si", -4.0, -12.01, -3.99], ["Si", -1.34, -14.68, -1.33], ["Si", 1.36, -12.04, 1.31], ["Si", 1.34, -12.02, -1.34], ["Si", 4.03, -9.33, 1.33], ["Si", 4.0, -9.35, -1.33], ["Si", -4.0, -14.68, -1.34], ["Si", -4.0, -14.68, -4.0], ["Si", -1.34, -12.02, -1.36], ["Si", 1.34, -14.69, 1.32], ["Si", 4.0, -12.02, 4.03], ["Si", 4.01, -12.02, 1.34], ["Si", 6.61, -9.31, 4.03], ["Si", 6.65, -9.34, 1.34], ["Si", -1.35, -14.69, 1.34], ["Si", -6.66, -9.33, -3.98], ["Si", -3.99, -9.37, -4.0], ["Si", -1.33, -6.69, -1.32], ["Si", -1.29, -6.68, -4.01], ["Si", 1.32, -4.0, -1.33], ["Si", -4.0, -12.01, -1.33], ["Si", -1.37, -9.32, 1.35], ["Si", -1.34, -9.34, -1.33], ["Si", 1.33, -6.67, 1.32], ["Si", 1.32, -6.68, -1.33], ["Si", -6.62, -12.0, -1.33], ["Si", -6.66, -12.02, -4.0], ["Si", -4.0, -9.35, -1.32], ["Si", 1.34, -9.34, 4.06], ["Si", 4.03, -6.68, 4.04], ["Si", 4.0, -6.67, 1.34], ["Si", -4.02, -12.01, 1.35], ["Si", -1.36, -14.7, 4.04], ["Si", 3.99, -9.34, 6.73], ["Si", 4.0, -9.34, 4.03], ["Si", -4.0, -14.68, 4.04], ["Si", -3.99, -14.68, 1.36], ["Si", -1.37, -12.02, 4.06], ["Si", -9.31, -9.33, -4.0], ["Si", -6.66, -6.68, -1.32], ["Si", -6.66, -9.36, -1.31], ["Si", 3.97, -14.67, -9.32], ["Si", -3.99, -6.71, -1.29], ["Si", 6.6, -11.99, -9.32], ["Si", -1.3, -3.99, -1.31], ["Si", -9.32, -9.31, -1.32], ["Si", -3.99, -9.35, 1.35], ["Si", 6.59, -14.66, -6.64], ["Si", -1.34, -6.68, 1.35], ["Si", 9.29, -11.96, -6.62], ["Si", 1.32, -17.34, -9.32], ["Si", 3.97, -20.02, -6.64], ["Si", 6.63, -17.32, -3.97], ["Si", -1.34, -9.34, 4.03], ["Si", 9.29, -14.67, -3.95], ["Si", 1.32, -20.01, -6.65], ["Si", -6.64, -12.01, 1.36], ["Si", 3.97, -17.33, -6.64], ["Si", 6.61, -20.02, -3.96], ["Si", 3.96, -9.32, -9.33], ["Si", 9.3, -17.31, -3.96], ["Si", 11.94, -14.68, -1.31], ["Si", 11.96, -14.67, -3.96], ["Si", 3.97, -20.01, -4.0], ["Si", -1.33, -14.68, -12.01], ["Si", 1.33, -11.99, -9.33], ["Co", -0.01, -16.01, -10.66], ["Co", 2.62, -13.36, -10.64], ["Co", 5.32, -10.63, -10.64], ["Co", 0.0, -18.67, -7.98], ["Co", 2.65, -16.01, -7.99], ["Co", 5.3, -13.33, -7.99], ["Co", 7.94, -10.64, -7.96], ["Co", 2.65, -18.67, -5.32], ["Co", 5.3, -16.0, -5.31], ["Co", 7.94, -13.32, -5.29], ["Co", 5.33, -18.66, -2.65], ["Co", 7.97, -16.01, -2.63], ["Co", 10.63, -13.34, -2.64], ["Co", -2.67, -13.38, -10.72], ["Co", -2.67, -16.01, -7.99], ["Co", 0.01, -13.36, -7.97], ["Co", 2.64, -10.66, -8.0], ["Co", 5.3, -8.0, -8.0], ["Co", -0.01, -16.01, -5.32], ["Co", 2.65, -13.34, -5.33], ["Co", 5.3, -10.67, -5.33], ["Co", -0.03, -18.66, -2.68], ["Co", 2.65, -16.0, -2.66], ["Co", 5.31, -13.34, -2.65], ["Co", 7.97, -10.67, -2.65], ["Co", 5.34, -15.99, 0.01], ["Co", 7.98, -13.35, 0.02], ["Co", -5.35, -13.37, -7.99], ["Co", -2.7, -10.65, -8.0], ["Co", -2.67, -13.35, -5.32], ["Co", 0.02, -10.69, -5.3], ["Co", 2.65, -8.0, -5.33], ["Co", -2.67, -16.01, -2.67], ["Co", -0.01, -13.35, -2.67], ["Co", 2.67, -10.68, -2.67], ["Co", 5.32, -8.01, -2.66], ["Co", 0.01, -15.99, -0.01], ["Co", 2.67, -13.35, 0.0], ["Co", 5.32, -10.68, 0.0], ["Co", 5.31, -13.37, 2.67], ["Co", 7.97, -10.67, 2.65], ["Co", -5.32, -10.69, -5.32], ["Co", -2.66, -8.0, -5.34], ["Co", -5.32, -13.34, -2.67], ["Co", -2.67, -10.67, -2.66], ["Co", 0.0, -8.01, -2.66], ["Co", 2.67, -5.36, -2.64], ["Co", -2.69, -13.36, -0.01], ["Co", 0.0, -10.68, -0.04], ["Co", 2.69, -7.99, -0.01], ["Co", -2.69, -16.0, 2.72], ["Co", -0.02, -13.38, 2.67], ["Co", 2.72, -10.67, 2.68], ["Co", 5.32, -8.0, 2.68], ["Co", 5.31, -10.66, 5.39], ["Co", -7.97, -10.66, -2.68], ["Co", -5.35, -8.03, -2.64], ["Co", -2.6, -5.35, -2.64], ["Co", -5.32, -10.68, 0.02], ["Co", -2.67, -8.02, 0.02], ["Co", -0.03, -5.36, 0.0], ["Co", -5.31, -13.35, 2.7], ["Co", -2.69, -10.67, 2.71], ["Co", -0.04, -8.01, 2.69], ["Co", 2.71, -5.34, 2.7], ["Co", -2.66, -13.37, 5.38], ["Co", -0.04, -10.65, 5.38], ["Co", 2.69, -8.03, 5.39], ["Co", -2.68, -16.0, -13.34], ["Ge", 1.29, -20.03, -1.32], ["Ge", -1.32, -12.01, -9.34], ["Ge", -1.31, -9.34, -6.68], ["Ge", 1.33, -4.0, -4.01], ["Ge", -1.34, -17.36, 1.36], ["Ge", -4.0, -6.69, -3.99], ["Ge", -1.34, -12.01, 1.34], ["Ge", 1.33, -9.35, 1.34], ["Ge", -4.0, -4.0, -1.3], ["Ge", 1.33, -12.0, 4.01], ["Ge", 1.33, -4.0, 1.36], ["Ge", 1.34, -6.67, 4.03]]}, "notes_on_the_results": {"doubts": ["In r²SCAN, PBEsol and LDA a higher range of η moves the value by over 20%."]}, "run_times": ["relaxations with the learned potential PET-MAD, and not DFT, 4 runs (207 atoms): 36 to 48 s each on 4 vCPUs (AMD EPYC).", "PBEsol test for moments, in VASP, 4 runs (207 atoms): 1,211 to 2,095 s each on 32 vCPUs (AMD EPYC, Intel Xeon).", "PBEsol relaxation, in VASP, 4 runs (207 atoms): 724 to 952 s each on 32 vCPUs (AMD EPYC).", "r²SCAN single point with optical matrix elements, in VASP, 6 runs (207 atoms): 1,661 to 3,888 s each on 32 vCPUs (AMD EPYC, Intel Xeon).", "PBEsol single point with optical matrix elements, in VASP, 6 runs (207 atoms): 1,045 to 2,156 s each on 32 vCPUs (AMD EPYC, Intel Xeon).", "LDA single point with optical matrix elements, in VASP, 6 runs (207 atoms): 1,240 to 2,459 s each on 32 vCPUs (AMD EPYC, Intel Xeon)."]}